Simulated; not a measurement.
{"formula": "Sr2CoN2", "space_group": "I4/mmm", "property": "relaxed structure and formation energy", "method": {"name": "r²SCAN", "program": "dft", "known_error": "On compounds other than oxides and halides in our tests, it missed measured formation enthalpies by 0.06 eV per atom and volumes by 1.6% on average. Its competing phases and elements may have used one too. Put on one zero, their energies agreed within 0.13 meV per atom in nine of ten, but about one magnetic run in fifty ended in another state."}, "notes": ["A learned potential took the relaxation's first steps, and DFT finished it. No distortion of lower symmetry was looked for, except any that an order of spins or orbitals brings, so the crystal may be unstable against one.", "The hull is built from a list of measured and predicted phases of these elements, in the same method. Most of those were relaxed by a learned potential and then loosely by DFT, which in a few left the potential's cell as it was.", "In our tests the cohesive energies of 22 transition metals missed by 0.4 eV per atom on average, and a compound carries its elements' errors in proportion.", "Our list of phases has no other structure of this formula, so none was compared.", "The relaxed crystal is itself among the listed phases, one from the Materials Project.", "Its gap is called direct or indirect in the zone of the magnetic cell, which is twice as large as the crystal's primitive cell and folds its bands.", "r²SCAN can choose the wrong magnetic order, or give one to a crystal that really has none."], "caution": "Some of these results are doubtful; see the notes after them.", "structure": {"cell": {"a": 3.829, "c": 12.648}, "sites": [["Sr", "4e", 0, 0, 0.3484], ["Co", "2a", 0, 0, 0], ["N", "4e", 0, 0, 0.1402]], "relaxed_in": "r²SCAN", "before_relaxation": {"source": "a calculated one from the Materials Project", "space_group": "I4/mmm", "cell": {"a": 3.833, "c": 12.665}, "sites": [["Sr", "4e", 0, 0, 0.3485], ["Co", "2a", 0, 0, 0], ["N", "4e", 0, 0, 0.1401]]}}, "values": {"formation_energy_eV_per_atom": -0.685, "energy_above_hull_meV_per_atom": 0, "cohesive_energy_eV_per_atom": 4.26, "band_gap_eV": 0.7, "gap_is_direct": false, "least_direct_gap_eV": 0.78, "density_g_per_cm3": 4.7, "volume_Å3_per_atom": 18.55, "magnetic_order": "antiferromagnetic", "kind_of_order_is_decided_in_this_method": true, "net_moment_μB_per_formula_unit": 0.0, "dimensions_of_bonding": 3, "is_polar": false, "nearest_neighbours_Å": {"Co–N": 1.77, "Sr–N": 2.63}, "neighbours": {"Sr": "5 N (1 at 2.63 and 4 at 2.71 Å) [SrN₅ square pyramid]", "Co": "2 N at 1.77 Å (180° apart)", "N": "1 Co at 1.77 Å and 5 Sr (1 at 2.63 and 4 at 2.71 Å)"}, "shortest_distances_of_other_pairs_Å": {"Sr–Co": 3.32, "Sr–Sr": 3.68, "Co–Co": 3.83}, "lowest_mixture_of_other_formulas": [{"formula": "Sr8Co3N8", "space_group": "C2/m", "share_of_atoms": 0.543, "formation_energy_eV_per_atom": -0.703, "structure_is_from": "the Materials Project"}, {"formula": "Sr3Co2N3", "space_group": "I4/mmm", "share_of_atoms": 0.457, "formation_energy_eV_per_atom": -0.659, "structure_is_from": "our own calculations"}], "energy_above_that_mixture_meV_per_atom": -3}, "notes_on_the_results": {"notes": ["Through its 5 N, Sr shares edges with 8 Sr, and corners with 4 Sr (Sr–N–Sr 174°). That count leaves out Co.", "The formation energy is relative to fcc Sr (ferromagnetic in r²SCAN, unlike the real metal; the moments lower that metal by about 8 meV per Sr atom), ferromagnetic fcc Co (lower in r²SCAN than its usual form) and N₂ molecules.", "Without a U, the gap in r²SCAN of a compound with moments on an open d shell can be several times too narrow."]}, "run_times": {"relaxation_and_ground_state": ["r²SCAN single point, 8 runs: from 6 s (5 atoms, 100 k-points, spin-polarised) to 14 s (5 atoms, 972 k-points, spin-polarised) on 4 vCPUs (AMD EPYC), summing to 74 s.", "r²SCAN single point, 3 runs (10 atoms, spin-polarised): from 8 s (288 k-points, light settings) to 12 s (225 k-points) on 16 vCPUs, summing to 28 s.", "r²SCAN relaxation, 2 runs (5 atoms, 400 k-points): 11 s (5 steps) and 13 s (spin-polarised, 6 steps) on 4 vCPUs (AMD EPYC).", "r²SCAN single point with band energies, 2 runs (10 atoms, 225 k-points, spin-polarised): 10 s (bands at 36 k-points) and 23 s (bands at 227 k-points) on 16 vCPUs (AMD EPYC).", "Together these used 23 vCPU-minutes."]}}